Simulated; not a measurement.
{"formula": "Yb5Si3O12S", "space_group": "P6_3/m", "property": "magnetic ground state among collinear orders", "method": {"name": "r²SCAN", "program": "dft", "known_error": "On compounds of Ce, Yb and the actinides in our tests, it told rightly whether a magnet has a net moment or is an antiferromagnet in 29 of 41, and gave moments to 30 of 43 that have no magnetic order. Its competing phases and elements may have used any of our builds. Put on one zero, their energies agreed within 0.13 meV per atom in nine of ten, but about one magnetic run in fifty ended in another state."}, "notes": ["The moments are spins alone, and a site's is that within a sphere whose radius is about 0.4 of its atom's shortest bond.", "A label such as Yb1 counts that element's sites, in the structure's order.", "The values with spin–orbit coupling rest on a further run, with no atom moved and the spins started along c. All the others leave it out.", "r²SCAN binds trivalent Yb too weakly, by about 0.6 eV for each Yb atom beyond its usual error, and divalent YbCl₂ by 0.4, in our tests against measurement. It also puts Yb's filled 4f levels too high, which narrows the gap of a compound of divalent Yb or closes it.", "r²SCAN can give a metal moments that are too large, or that the real one lacks, and can choose the wrong order."], "caution": "Some of these results are doubtful; see the notes after them.", "values": {"magnetic_order": "ferromagnetic", "kind_of_order_is_decided_in_this_method": false, "net_moment_μB_per_formula_unit": 3.88, "magnetisation_T": 0.17, "site_moments_μB": {"Yb1": 0.77, "Yb2": 0.72, "S": 0.07}, "spin_polarisation_at_fermi_level_percent": -95, "with_spin_orbit": {"sizes_of_spin_moments_μB": {"Yb": 0.65}, "net_spin_moment_μB_per_formula_unit": 3.31}, "without_it_on_the_same_k_points": {"sizes_of_spin_moments_μB": {"Yb": 0.74}, "net_spin_moment_μB_per_formula_unit": 3.8}, "list_of_orders": [{"order": "spins opposed in all of the Yb1–Yb1 pairs at 3.11 Å, none at 3.28 Å, none of the Yb1–Yb2 pairs at 3.91 Å and half of the Yb2–Yb2 pairs at 5.79 Å", "energy_meV_per_magnetic_atom": -11.5}, {"order": "spins opposed in none of the Yb1–Yb1 pairs at 3.11 Å, all at 3.28 Å, half of the Yb1–Yb2 pairs at 3.91 Å and half of the Yb2–Yb2 pairs at 5.79 Å", "energy_meV_per_magnetic_atom": -11.1}, {"order": "spins opposed in none of the Yb1–Yb1 pairs at 3.11 Å, none at 3.28 Å, 1/6 of the Yb1–Yb2 pairs at 3.91 Å and 1/3 of the Yb2–Yb2 pairs at 5.79 Å", "energy_meV_per_magnetic_atom": -10.9}, {"order": "spins opposed in none of the Yb1–Yb1 pairs at 3.11 Å, none at 3.28 Å, 1/3 of the Yb1–Yb2 pairs at 3.91 Å and all of the Yb2–Yb2 pairs at 5.79 Å", "energy_meV_per_magnetic_atom": -10.4}, {"order": "parallel spins", "energy_meV_per_magnetic_atom": 0}]}, "structure": {"cell": {"a": 9.796, "c": 6.389}, "sites": [["Yb", "4f", "1/3", "2/3", 0.0058], ["Yb", "6h", 0.2619, 0.0364, 0.25], ["Si", "6h", 0.4181, 0.3886, 0.25], ["O", "6h", 0.1543, 0.636, 0.25], ["O", "6h", 0.5299, 0.1415, 0.25], ["O", "12i", 0.0876, 0.358, 0.5481], ["S", "2b", 0, 0, 0]], "relaxed_in": "r²SCAN", "starting_structure": "a measured one from the Crystallography Open Database"}, "ground_state": {"method": "r²SCAN", "program": "dft", "energy_above_hull_meV_per_atom": 0}, "notes_on_the_results": {"notes": ["By their coarse meshes of k-points, the list's energies can be several meV off.", "The polarisation is averaged over about 0.1 eV, and is negative since it favours the minority spin.", "The magnetic order is undecided, since the lowest states are too close to rank with confidence. One of them has opposed spins and no net moment, and the values are for another. The pairs that S bridges at over 140° are Yb–S–Yb at 5.78 Å (180°).", "No state is clearly lower than this one, of those found from 73 collinear starts. The list's distances and energies, per Yb, are from rougher runs with fewer k-points, on the structure to which parallel spins first relaxed. With the two compared states relaxed and with the full k-points, the best other state lies 0.6 meV per Yb lower. That is so slight that parallel spins are shown by convention. The list leaves out further states, from −10.7 up.", "Parallel spins gain 12.2 meV per Yb on leaving the crystal's symmetry, under which the electrons share a degenerate level's orbitals equally. That comes from filling some of those orbitals rather than others, together with the distortion, and mostly from the filling if the atoms hardly move.", "Spin–orbit coupling, which the search of orders leaves out, splits an f shell's levels by itself, so the real crystal may gain nothing by distorting.", "A distortion to a lower symmetry shifts atoms by up to 0.03 Å, which is averaged out in the structure that is given. Before that averaging, half of Yb1 has 9 O (6 at 2.25 to 2.35 and 3 at 2.74 to 2.81 Å) and half has 9 O (6 at 2.24 to 2.35 and 3 at 2.75 to 2.83 Å).", "The minority spin has a gap of 0.16 eV, with the Fermi level within 0.05 eV of its upper edge.", "With an open 4f shell on Yb, the crystal may really have a gap: in our tests r²SCAN left none in NaYbS₂, to which HSE06 gave 2.2 eV."]}}